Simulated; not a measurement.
{"formula": "Li2NbO3", "space_group": "Immm", "property": "plasma frequency and Fermi velocity", "method": {"name": "r²SCAN", "program": "The DFT code and BoltzTraP2 26.3.1", "known_error": "In our tests on 28 metals, its plasma frequencies missed the measured ones by 13% in the median and were mostly too high, most of all in the magnets Fe and FeSn, at 1.7 and 2.6 times the measured."}, "notes": ["BoltzTraP2 interpolated the bands from 1513 irreducible k-points. The sums over the Fermi surface are at 300 K, without spin–orbit coupling. The plasma frequency is Drude's, unscreened. All electrons are taken to have one mean free path λ, which isn't calculated. Correlations that make electrons heavier are left out."], "structure": {"cell": {"a": 2.883, "b": 4.006, "c": 9.5}, "sites": [["Li", "4i", 0, 0, 0.3106], ["Nb", "2a", 0, 0, 0], ["O", "2d", 0.5, 0, 0.5], ["O", "4j", 0.5, 0, 0.1604]], "relaxed_in": "r²SCAN", "starting_structure": "a calculated one from the Alexandria database"}, "values": {"plasma_frequency_eV": 3.83, "rms_fermi_velocity_1e5_m_per_s": 4.77, "resistivity_times_mean_free_path_1e-16_ohm_m2": 16.9, "lowest_plasma_frequency_eV": 1.0, "highest_plasma_frequency_eV": 5.47, "resistivity_times_mean_free_path_along_best_axis_1e-16_ohm_m2": 9.37, "resistivity_times_mean_free_path_along_worst_axis_1e-16_ohm_m2": 160}, "ground_state": {"method": "r²SCAN", "program": "dft", "energy_above_hull_meV_per_atom": 82, "magnetic_order": "none"}, "notes_on_the_results": {"notes": ["The plasma frequency is 5.47 eV along a, 3.63 along b and 1.00 along c, with a root mean square of 3.83.", "The resistivity times λ is 9.37 × 10⁻¹⁶ Ω m² along a, 15.6 along b and 160 along c, with a harmonic mean of 16.9."]}, "run_times": {"this_property": ["r²SCAN single point with band energies, 3 runs (6 atoms, 960 k-points): from 8 s (bands at 221 k-points) to 10 s (bands at 320 k-points) on 4 vCPUs (AMD EPYC), summing to 27 s.", "r²SCAN single point with band energies, 2 runs (6 atoms, 960 k-points): 5 s (bands at 598 k-points) and 7 s (bands at 1,513 k-points) on 16 vCPUs (AMD EPYC).", "BoltzTraP2, band interpolation and Boltzmann transport, 3 runs (6 atoms, 2 bands): from 4 s (221 irreducible k-points) to 11 s (1,513 irreducible k-points) on 4 vCPUs (Intel Xeon), summing to 19 s.", "Together these used 6.3 vCPU-minutes."]}}